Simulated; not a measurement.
{"formula": "CaAl3", "space_group": "Pmmn", "property": "optical response and colour of a metal", "method": {"name": "r²SCAN", "program": "dft", "known_error": "In our tests on 21 metals, its reflectance near 633 nm missed the measured one by 4 percentage points in the median, but by 19 to 28 in copper, TiN and AuAl₂, and in an earlier test by 38 in VN."}, "notes": ["The spectrum is that of independent particles, without local fields or spin–orbit coupling. The free electrons' damping isn't calculated, but taken as 0.1 eV. The transitions between bands are smeared by 0.1 eV, and their lifetimes, which would smooth peaks and dips, are left out.", "A reflectance is a flat surface's at normal incidence, and the colour is that of its mirror reflection in daylight. They and ε are means over polarisations. The film is free-standing and has that mean ε, and the sunlight is AM1.5G. The sphere is far smaller than the wavelength, and a value for a range is a mean over photon energy.", "The lowest plasmon is taken as the first energy at which ε₁ rises through zero with an ε₂ under 2, or under 5 if that zero is sharp. The strongest peak of energy loss can lie far higher. Over 8 eV ε₁ often grazes zero, so the plasmon can be many eV wide, and another zero could have counted. Its energy hasn't been tested against measurement."], "values": {"unscreened_plasma_energy_of_free_electrons_eV": 4.89, "least_unscreened_plasma_energy_over_polarisations_eV": 2.71, "polarisation_of_plasmon_and_onset": "along b", "lowest_plasmon_eV": 13.29, "interband_onset_eV": null, "reflectance_percent": {"450 nm": 69, "550 nm": 65, "633 nm": 64, "650 nm": 64}, "permittivity_at_633_nm": {"ε1": -6.8, "ε2": 28}, "interband_ε2": {"0.5 eV": 47, "0.75 eV": 29, "1 eV": 38, "1.25 eV": 44, "1.5 eV": 36, "2 eV": 28, "3 eV": 15, "5 eV": 3.8}, "plasmonic_quality_−ε1/ε2_at_633_nm": 0.24, "colour_CIELAB": {"L*": 85, "a*": -1, "b*": -3, "C*": 3}, "sunlight_absorbed_by_an_opaque_piece_percent": 33, "daylight_through_a_10_nm_film_percent": 15, "width_of_hyperbolic_range_eV": 0.0, "absorption_of_a_small_sphere_in_water_um2_per_um3": {"400 to 700 nm": 9.4, "700 to 1350 nm": 3.2}, "mean_interband_ε2_from_800_to_2500_nm": 37}, "structure": {"origin_choice": 2, "cell": {"a": 4.388, "b": 5.867, "c": 6.632}, "sites": [["Ca", "2a", 0.25, 0.25, 0.0837], ["Al", "2b", 0.25, 0.75, 0.2773], ["Al", "4e", 0.25, 0.508, 0.6307]], "relaxed_in": "r²SCAN", "starting_structure": "a calculated one from the Alexandria database"}, "ground_state": {"method": "r²SCAN", "program": "dft", "energy_above_hull_meV_per_atom": 56, "magnetic_order": "none"}, "notes_on_the_results": {"notes": ["The free electrons' plasma energy is 4.89 eV (5.7 along a, 5.7 along b and 2.7 along c). The plasmon is given for light polarised along b, where the crystal conducts best. That polarisation's ε₁ first rises through zero at 0.99 eV, but with an ε₂ of 35 that is too damped to count as a plasmon. The lowest zero that is sharp, or has little loss, is the plasmon at 13.29 eV.", "Up to 8 eV, the mean ε₂ of the transitions between bands has a local peak of 45 at 1.3 eV. For light polarised along b, the ε₂ of the transitions between bands is already over 1 at 0.3 eV, the lowest energy that is looked at, so no onset is given. A clear window, in which it stays under 1 just above the plasmon, is looked for only where the plasmon lies under 5 eV.", "At 633 nm, by axis, ε is −17 + 30i along a, −9.0 + 27i along b and 5.6 + 27i along c. Depending on the polarisation, it reflects 71% along a, 65% along b and 55% along c, a contrast of 16 points.", "The absorption of a small sphere of it in water has no strong, clear peak between 0.5 and 5 eV, but rises to 102 μm² per μm³ by 5 eV. The sphere's plasmon needs ε₁ near −3.5 and a small ε₂.", "From 0.48 eV to 2.62 eV, ε₁ is negative for one polarisation and positive for another. But to count as hyperbolic it has to be larger in size than ε₂ in both, and no such range is 0.05 eV wide. Within that stretch it comes nearest at 0.86 eV, where ε is −3.2 + 52i along a, −17 + 31i along b and 12 + 25i along c.", "The remaining notes are on the crystal's structure and ground state.", "Another structure of this formula, one from Alexandria in space group P6_3/mmc, lies 44 meV per atom below the crystal."]}, "run_times": {"this_property": ["r²SCAN single point with independent-particle optics (8 atoms, 350 k-points, 175-point k-mesh for the optics, 79 bands, k·p interpolation between the k-points): 39 s on 4 vCPUs (Intel Xeon)."]}}